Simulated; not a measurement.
{"formula": "CuAs2O6", "space_group": "C2/c", "property": "refractive index and optical absorption", "method": {"name": "r²SCAN by independent particles, moved to HSE06's gap, without excitons, local fields, phonons or spin–orbit coupling", "program": "dft", "known_error": "We have no test on magnets, and in our tests on 54 other crystals with direct gaps over 1.2 eV, it missed the refractive index measured below the gap by 3% on average."}, "notes": ["The onsets share the error of HSE06's gap. In our tests on nine magnetic oxides of copper, HSE06's gap was always wider than the measured one, by 1.4 eV on average.", "Coordinates of k are in the reciprocal axes of the conventional cell.", "The remaining notes are on the crystal's structure and ground state.", "r²SCAN can choose the wrong magnetic order, or give one to a crystal that really has none."], "caution": "Some of these results are doubtful; see the notes after them.", "values": {"refractive_index_at_long_wavelengths": 1.78, "electronic_permittivity": 3.17, "refractive_index_at_589_nm": 1.81, "refractive_index_at_589_nm_by_polarisation": {"at 5° from c": 1.76, "along b": 1.83, "nearly perpendicular to the bc plane": 1.84}, "birefringence_at_long_wavelengths": 0.068, "birefringence_at_589_nm": 0.074, "abbe_number": 34, "onset_of_direct_absorption_at_1_per_μm_eV": 3.88, "onset_above_band_gap_eV": 0.28, "onset_of_direct_absorption_at_10_per_μm_eV": 3.97, "direct_absorption_at_589_nm_per_μm": 0, "efficiency_of_an_ideal_solar_cell_0.5_μm_thick_by_direct_absorption_percent": 0.1}, "structure": {"cell": {"a": 10.374, "b": 9.001, "c": 5.271, "beta": 111.12}, "sites": [["Cu", "4e", 0, 0.1022, 0.25], ["As", "8f", 0.218, 0.4011, 0.2546], ["O", "8f", 0.1101, 0.0789, 0.6311], ["O", "8f", 0.1439, 0.4966, 0.4563], ["O", "8f", 0.1552, 0.2324, 0.1987]], "relaxed_in": "r²SCAN", "starting_structure": "a calculated one from the Alexandria database"}, "ground_state": {"method": "r²SCAN", "program": "dft", "energy_above_hull_meV_per_atom": 28, "magnetic_order": "antiferromagnetic"}, "notes_on_the_results": {"notes": ["Every transition is moved up by 2.85 eV, which makes the least direct gap 3.87 eV, as in HSE06. The band gap in HSE06 is 3.59 eV, and without phonons nothing is absorbed between the two.", "The transition across r²SCAN's least direct gap, at the zone-boundary point k = (1, 0, 0), is forbidden or nearly so: its Kane energy 2|p|²/m is under 0.01 eV. No transition at that point up to 3.0 eV higher has a mean Kane energy of 1 eV. But absorption is strong just above that gap, so the transition across the least direct gap doesn't describe the edge.", "The polarisations' onsets lie close together: their spread, from where one reaches 1 per μm to where all do, is 0.01 eV.", "Up to 11 eV, the mean ε₂, smoothed by 0.1 eV, has peaks of 1.0 at 4.0 eV, 0.54 at 4.6 eV, 0.82 at 5.2 eV and 2.3 at 7.6 eV.", "The shift exceeds the gap that it corrects, so the strength of the absorption near the edge is uncertain. Where that absorption is strong, the index is uncertain too, even at long wavelengths. In a magnet one shift for all transitions is crude, and those within an ion's own shell, which colour many such crystals, are missing.", "The remaining notes are on the crystal's structure and ground state.", "The crystal lies 28 meV per atom above another structure of this formula, one from Alexandria in space group C2/m.", "Without a U, the gap in r²SCAN of a compound with moments on an open d shell can be several times too narrow."]}, "run_times": {"this_property": ["HSE06 single point with band energies (18 atoms, 36 k-points, bands at 4 k-points, spin-polarised): 65 s on 16 vCPUs (AMD EPYC).", "r²SCAN single point with independent-particle optics (18 atoms, 175 k-points, 137 bands, k·p interpolation between the k-points, spin-polarised): 79 s on 16 vCPUs (AMD EPYC).", "r²SCAN single point with independent-particle optics (18 atoms, 175 k-points, 1 k-point for the optics, 24 empty bands, spin-polarised): 61 s on 16 vCPUs (AMD EPYC).", "Together these used 55 vCPU-minutes."]}}